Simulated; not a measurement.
{"formula": "Rb2Mo3O10", "space_group": "C2/c", "property": "orbital make-up of the electronic states", "method": {"name": "r²SCAN, with Löwdin's projections of the states", "program": "our DFT code", "known_error": "In our tests on 61 crystals, our DFT code and VASP agreed within 0.05 eV on a centre and 1 point on a share nine times in ten, but another choice of orbitals often changes a share by 10 to 60% of itself, and typically moves a centre by 0.1 eV, or by 0.3 for an early metal's d and 0.7 for a metal's p."}, "notes": ["Our DFT code projects the states on free atoms' orbitals, made orthogonal by Löwdin's method, and our own script averages over energy, so counts and shares are approximate.", "A shell's centre is the mean energy of the middle 80% of its filled states, over all its element's atoms, and its marks are the means around their 10% and 90% points. Its count includes its share of the bonds, so a formally empty shell has one too.", "What a shell has below the lowest energy that is counted, as in the 2s bands of N, O and F, is left out, so its count can be short.", "Energies are from the valence-band top, and states are counted down to −12 eV, or −17 for Rb 4p. A shell may have gaps between its marks, so its centre is a mean and needn't be a level. Weight in a distant band can pull a mark far out, and the centre too.", "The shares of the highest filled and the lowest empty state are means over any states that are degenerate with them. Those within 0.3 eV can differ, since a flatter band nearby can outweigh that state.", "The rest of the states lies in shells that aren't named, such as most elements' outer s, or in no orbital, as between the atoms. Most metals' empty p shells aren't projected on, so their neighbours' counts and shares take in part of that weight.", "These states are calculated without spin–orbit coupling, which would split Rb 4p.", "The remaining notes are on the crystal's structure and ground state.", "In a wide-gap oxide of Ti, V, Nb, Ta, Mo or W, the gap in r²SCAN is typically 0 to 15% below the measured edge of absorption, by our tests."], "values": {"filled_shells": {"Rb 4p": {"electrons_per_atom": 6.0, "centre_eV": -7.89, "lower_mark_eV": -8.0, "upper_mark_eV": -7.8}, "Mo 4d": {"electrons_per_atom": 3.4, "centre_eV": -3.53, "lower_mark_eV": -5.0, "upper_mark_eV": -2.2}, "O 2p": {"electrons_per_atom": 4.7, "centre_eV": -1.86, "lower_mark_eV": -4.3, "upper_mark_eV": -0.4}}, "shares_within_0.3_eV_of_the_valence_band_top_percent": {"O 2p": 98, "the rest": 2}, "shares_within_0.3_eV_of_the_conduction_band_bottom_percent": {"Mo 4d": 63, "O 2p": 33, "the rest": 4}, "shares_of_the_highest_filled_state_percent": {"O 2p": 99, "the rest": 1}, "shares_of_the_lowest_empty_state_percent": {"Mo 4d": 64, "O 2p": 32, "the rest": 4}}, "structure": {"cell": {"a": 14.16, "b": 8.179, "c": 9.232, "beta": 97.91}, "sites": [["Rb", "8f", 0.1815, 0.0851, 0.1592], ["Mo", "4e", 0, 0.7874, 0.25], ["Mo", "8f", 0.1079, 0.4283, 0.5227], ["O", "8f", 0.0248, 0.4205, 0.9068], ["O", "8f", 0.0517, 0.0823, 0.883], ["O", "8f", 0.1193, 0.2754, 0.6814], ["O", "8f", 0.142, 0.3103, 0.3859], ["O", "8f", 0.2002, 0.4395, 0.0817]], "relaxed_in": "r²SCAN", "starting_structure": "a calculated one from the Materials Project"}, "ground_state": {"method": "r²SCAN", "program": "our DFT code", "energy_above_hull_meV_per_atom": 0, "magnetic_order": "none"}, "notes_on_the_results": {"notes": ["The highest energy at which Rb 4p holds most of the states is −7.77 eV, and the next band begins 2.55 eV above that."]}, "run_times": {"this_property": ["Our DFT code, r²SCAN single point with density of states (30 atoms, 48 k-points, 384-point k-mesh for the density of states): 67 s on 16 vCPUs (AMD EPYC)."]}}